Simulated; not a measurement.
{"formula": "K2PtH6", "space_group": "Fm-3m", "property": "Bader charges", "method": {"name": "r²SCAN, with Bader's analysis of the density", "program": "our DFT code", "known_error": "In our tests on over 100 crystals, our DFT code's and VASP's mean charges of an element differed by 0.01 e in the median, and by about 0.3 e at most, in perchlorates, where our DFT code's match a calculation with all the electrons."}, "notes": ["A Bader charge is not an oxidation state: in a salt it's usually smaller, and in an alloy it also counts how the atoms share the space.", "Our own script averages the atoms' charges, and gives any maximum of the density on a bond between two like atoms of a non-metal or metalloid to those atoms.", "The values leave out spin–orbit coupling.", "The remaining notes are on the crystal's structure and ground state.", "The gap in r²SCAN is typically 20 to 30% too narrow, by our tests.", "With spin–orbit coupling a gap in r²SCAN is usually too narrow, so it needn't be nearer the real one than the gap without."], "structure": {"cell": {"a": 8.114}, "sites": [["K", "8c", 0.25, 0.25, 0.25], ["Pt", "4a", 0, 0, 0], ["H", "24e", 0.2021, 0, 0]], "relaxed_in": "r²SCAN", "starting_structure": "a calculated one from the Materials Project"}, "values": {"mean_charges_e": {"K": 0.84, "Pt": 0.08, "H": -0.29}, "mean_basin_volumes_Å3": {"K": 21.7, "Pt": 20.9, "H": 11.0}}, "ground_state": {"method": "r²SCAN", "program": "our DFT code", "energy_above_hull_meV_per_atom": 0, "magnetic_order": "none"}, "notes_on_the_results": {"notes": ["The basins leave out 2% of the cell, where the density is under 0.001 electrons per bohr³."]}, "run_times": {"this_property": ["Our DFT code, r²SCAN single point with Bader charges (9 atoms, 7×7×7 k-mesh): 7 s on 4 vCPUs (AMD EPYC)."]}}